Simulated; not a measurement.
{"formula": "MnFe6B2", "space_group": "Immm", "property": "magnetic ground state among collinear orders", "method": {"name": "r²SCAN", "program": "dft", "known_error": "On metals of V to Ni other than oxides and halides in our tests, it told rightly whether a magnet has a net moment or is an antiferromagnet in 82 of 96, made strong magnets' net moments 14% too large on average, and gave moments to 13 of 22 that have no magnetic order. Its competing phases and elements may have used any of our builds. Put on one zero, their energies agreed within 0.13 meV per atom in nine of ten, but about one magnetic run in fifty ended in another state."}, "notes": ["The moments are spins alone, and a site's is that within a sphere whose radius is about 0.4 of its atom's shortest bond.", "A label such as Mn1 counts that element's sites, in the structure's order.", "Moments that are too large can reverse the polarisation's sign, as they do in iron.", "r²SCAN puts the magnetic metals Cr, Fe and Co too low in energy beside many of their compounds, so one that has been made can seem unstable, most of all where that element is among its competing phases.", "In our tests r²SCAN made most magnetic metals' net moments too large, a few by over half. A weak moment can be several times too large, and even a large one may not be real."], "caution": "Some of these results are doubtful; see the notes after them.", "values": {"magnetic_order": "ferromagnetic", "kind_of_order_is_decided_in_this_method": true, "net_moment_μB_per_formula_unit": 17.76, "magnetisation_T": 2.22, "site_moments_μB": {"Mn1": 2.64, "Mn2": 3.27, "Fe1": 2.65, "Fe2": 2.59, "Fe3": 2.46, "B1": -0.21, "B2": -0.13}, "spin_polarisation_at_fermi_level_percent": -38, "list_of_orders": [{"order": "parallel spins", "energy_meV_per_magnetic_atom": 0}, {"order": "spins opposed in none of the Fe3–Mn1 pairs at 2.40 Å, none of the Fe1–Mn1 pairs at 2.46 Å, all of the Fe2–Mn2 pairs at 2.48 Å and all of the Fe1–Mn2 pairs at 2.51 Å", "energy_meV_per_magnetic_atom": 11.0}, {"order": "spins opposed in all of the Fe3–Mn1 pairs at 2.40 Å, all of the Fe1–Mn1 pairs at 2.46 Å, none of the Fe2–Mn2 pairs at 2.48 Å and none of the Fe1–Mn2 pairs at 2.51 Å", "energy_meV_per_magnetic_atom": 17.6}, {"order": "Fe opposed to Mn (spins opposed in all of the Fe3–Mn1 pairs at 2.40 Å, all of the Fe1–Mn1 pairs at 2.46 Å, all of the Fe2–Mn2 pairs at 2.48 Å and all of the Fe1–Mn2 pairs at 2.51 Å)", "energy_meV_per_magnetic_atom": 22}]}, "structure": {"cell": {"a": 6.776, "b": 6.996, "c": 7.882}, "sites": [["Mn", "2a", 0, 0, 0], ["Mn", "2c", 0.5, 0.5, 0], ["Fe", "8l", 0, 0.217, 0.246], ["Fe", "8m", 0.2999, 0, 0.3193], ["Fe", "8n", 0.2904, 0.1966, 0], ["B", "4g", 0, 0.3438, 0], ["B", "4j", 0.5, 0, 0.1122]], "relaxed_in": "r²SCAN", "starting_structure": "a calculated one from the Alexandria database"}, "ground_state": {"method": "r²SCAN", "program": "dft", "energy_above_hull_meV_per_atom": 148}, "notes_on_the_results": {"notes": ["By their coarse meshes of k-points, the list's energies can be several meV off.", "The polarisation is averaged over about 0.1 eV, and is negative since it favours the minority spin.", "This is the lowest state found from 34 collinear starts. The list's distances and energies, per Mn or Fe atom, are from rougher runs with fewer k-points, on the structure relaxed from parallel spins. With the two compared states relaxed and with the full k-points, the best other state, with Fe opposed to Mn, lies 10.4 meV per Mn or Fe atom higher. The list leaves out further states, from +148 up.", "The best other state, which lay at +22 meV per Mn or Fe atom in the rougher runs, has relaxed into a structure that differs from the ground state's by a strain of up to 1.5% and shifts of up to 0.11 Å. A start with parallel spins that is relaxed from there reaches no clearly lower form."]}}